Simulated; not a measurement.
{"formula": "Cu2Ti3P6TeO24", "space_group": "R3", "property": "orbital make-up of the electronic states", "method": {"name": "r²SCAN, with Löwdin's projections of the states", "program": "our DFT code", "known_error": "In our tests on 61 crystals, our DFT code and VASP agreed within 0.05 eV on a centre and 1 point on a share nine times in ten, but another choice of orbitals often changes a share by 10 to 60% of itself, and typically moves a centre by 0.1 eV, or by 0.3 for an early metal's d and 0.7 for a metal's p."}, "notes": ["Our DFT code projects the states on free atoms' orbitals, made orthogonal by Löwdin's method, and our own script averages over energy, so counts and shares are approximate.", "A shell's centre is the mean energy of the middle 80% of its filled states, over all its element's atoms, and its marks are the means around their 10% and 90% points. Its count includes its share of the bonds, so a formally empty shell has one too.", "Energies are from the valence-band top, and states are counted down to −12 eV, or −17 for Te 5s. A shell may have gaps between its marks, so its centre is a mean and needn't be a level. Weight in a distant band can pull a mark far out, and the centre too.", "The shares of the highest filled and the lowest empty state are means over any states that are degenerate with them. Those within 0.3 eV can differ, since a flatter band nearby can outweigh that state.", "The rest of the states lies in shells that aren't named, such as most elements' outer s, or in no orbital, as between the atoms. Most metals' empty p shells aren't projected on, so their neighbours' counts and shares take in part of that weight.", "These states are calculated without spin–orbit coupling, which would split Te 5p.", "The remaining notes are on the crystal's structure and ground state.", "r²SCAN binds monovalent Cu in oxides too weakly against divalent Cu and the metal, by about 0.1 eV for each Cu atom in our test against measurement. So it makes Cu₂O unstable against CuO and Cu, though the real one is stable.", "r²SCAN puts Cu's and Ag's filled d levels too high, so such a compound's gap is typically 0.8 to 1.5 eV too narrow, and can close."], "caution": "Some of these results are doubtful; see the notes after them.", "values": {"filled_shells": {"Cu 3d": {"electrons_per_atom": 9.8, "centre_eV": -0.41, "lower_mark_eV": -1.3, "upper_mark_eV": 0.0}, "Ti 3d": {"electrons_per_atom": 1.9, "centre_eV": -6.38, "lower_mark_eV": -9.6, "upper_mark_eV": -3.2}, "P 3p": {"electrons_per_atom": 1.0, "centre_eV": -7.71, "lower_mark_eV": -9.1, "upper_mark_eV": -4.9}, "Te 5s": {"electrons_per_atom": 1.7, "centre_eV": -9.88, "lower_mark_eV": -14.1, "upper_mark_eV": -1.8}, "Te 5p": {"electrons_per_atom": 1.6, "centre_eV": -8.7, "lower_mark_eV": -11.1, "upper_mark_eV": -5.0}, "O 2p": {"electrons_per_atom": 5.0, "centre_eV": -5.48, "lower_mark_eV": -9.1, "upper_mark_eV": -3.2}}, "shares_within_0.3_eV_of_the_valence_band_top_percent": {"Cu 3d": 89, "O 2p": 7, "Ti 3d": 2, "the rest": 2}, "shares_within_0.3_eV_of_the_conduction_band_bottom_percent": {"Ti 3d": 81, "O 2p": 12, "P 3p": 2, "Cu 3d": 2, "the rest": 3}, "shares_of_the_highest_filled_state_percent": {"Cu 3d": 88, "O 2p": 8, "Ti 3d": 1, "the rest": 2}, "shares_of_the_lowest_empty_state_percent": {"Ti 3d": 81, "O 2p": 10, "Cu 3d": 2, "P 3p": 1, "the rest": 5}}, "structure": {"cell": {"a": 8.662, "c": 21.148}, "sites": [["Cu", "3a", 0, 0, 0.0009], ["Cu", "3a", 0, 0, 0.4949], ["Ti", "3a", 0, 0, 0.1374], ["Ti", "3a", 0, 0, 0.3528], ["Ti", "3a", 0, 0, 0.6378], ["P", "9b", 0.0011, 0.2981, 0.7442], ["P", "9b", 0.0112, 0.72, 0.2465], ["Te", "3a", 0, 0, 0.8547], ["O", "9b", 0.0093, 0.816, 0.1858], ["O", "9b", 0.0032, 0.1871, 0.6882], ["O", "9b", 0.0287, 0.8332, 0.3038], ["O", "9b", -0.0029, 0.1765, 0.4097], ["O", "9b", 0.0363, 0.8297, 0.9221], ["O", "9b", 0.1331, 0.446, 0.4735], ["O", "9b", 0.1771, 0.4769, 0.7433], ["O", "9b", 0.1705, 0.6879, 0.2431]], "relaxed_in": "r²SCAN", "starting_structure": "a calculated one from the Materials Project"}, "ground_state": {"method": "r²SCAN", "program": "our DFT code", "energy_above_hull_meV_per_atom": 62, "magnetic_order": "none"}, "notes_on_the_results": {"notes": ["What a shell has below the lowest energy that is counted, as in the 2s bands of N, O and F, is left out, so its count can be short. That limit may run through a band here, so the marks and centres of Te 5p may depend on it."]}, "run_times": {"this_property": ["Our DFT code, r²SCAN single point with density of states (36 atoms, 4×4×4 k-mesh, 8×8×8 k-mesh for the density of states): 2.2 min on 16 vCPUs (AMD EPYC)."]}}